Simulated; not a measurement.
{"material": "amorphous SiO₂/largely crystalline HfO₂ with an oxide layer of 75% Sn and 25% Sr", "family": "dipole layers between amorphous silica and largely crystalline hafnia", "design": {"dopant": "Sr", "codopant": "Sn", "share": 75}, "added_cations_1e14_per_cm2": {"Sn": 5.44, "Sr": 1.81}, "method": "Learned potentials made this structure. NEP89 quenched the two films, and PET-MAD relaxed them, and then, with every mass set to 25 u, melted the middle of the stack at 5000 K, held it at 3200 K for 4.5 ps, cooled it to 1400 K in 9 ps and then to 100 K, and relaxed it. r²SCAN at 500 eV (PAW, Γ point, dipole correction) then relaxed it for up to 12 steps, towards 0.12 eV/Å. Atoms tagged 0 stayed where the potentials put them, and those tagged 2 moved as one body. The undoped stacks' and crystalline oxides' values were calculated beforehand in the DFT code, with the same PAW files. A threshold shift is the vacuum step of a blank, which is the same stack with a layer of HfO₂, less this stack's.", "check_against_measurements": "This method missed its check: for six elements, differences between mean shifts were 0.32 V off, where 0.25 was allowed and predicting no change gives 0.44. That supports a large change's direction, and not its size. The other quantities are unchecked. No measured shift was compared for Sn. Measured with Sr alone, in other stacks: the most negative of five caps of unknown dose (Kirsch et al., Applied Physics Letters, 2008), whose shifts were 0.25 to 0.6 V in size (Sivasubramani et al., VLSI Symposium 2007).", "limits": "There is no silicon channel, gate metal or fixed charge, and the layer was put at the interface by hand. The potentials have no explicit long-range electrostatics. PET-MAD's energies favour large dipoles more than r²SCAN's do, so it probably exaggerates differences between layers. The slab's free faces can set its gap. The melt's height is fixed by an assumed volume for each oxide, which the added thickness mostly repeats.", "note": "This is one small glass. Its step scatters from glass to glass by 0.6 to 1.2 V, depending on the layer, so only the mean of many is a prediction. A state's shares are as the DFT code divides it among the atoms, and another division would give other shares.", "zero_of_the_shifts": "The blank only adds HfO₂ to HfO₂, which should shift nothing, yet its vacuum step lies 0.26 ± 0.05 V from that of the stack with no layer, for an unknown cause. So the zero of these shifts is unsure by about that much, and those from the blank were mostly more negative than the measured ones.", "threshold_shift_of_all_cells_V": {"mean": -0.288, "standard_error": 0.073, "cells": 123, "mean_from_the_stack_with_no_layer": -0.022}, "r2SCAN": {"vacuum_step_hafnia_less_silica_eV": -2.739, "slab_gap_eV": 2.05, "highest_filled_state_shares": {"O": 0.94, "Si": 0.04, "Hf": 0.0, "Sr": 0.02, "Sn": 0.0}, "lowest_empty_state_shares": {"O": 0.57, "Si": 0.01, "Hf": 0.13, "Sr": 0.01, "Sn": 0.27}, "threshold_shift_V": 1.594, "largest_force_left_eV_per_angstrom": 0.071, "dopants": {"Sn": {"effective_coordination_number": 5.16, "oxygen_bond_angstrom": 2.03, "share_of_its_oxygens_on_Si": 0.41, "share_of_its_oxygens_on_Hf": 0.66}, "Sr": {"effective_coordination_number": 4.92, "oxygen_bond_angstrom": 2.545, "share_of_its_oxygens_on_Si": 0.67, "share_of_its_oxygens_on_Hf": 0.42}}, "Si_O_Si_bridges": 39, "oxygens_on_one_Si": 18, "O_O_bonds": 0}, "structure_from_the_learned_potentials": {"cell_angstrom": [10.5, 10.5, 29.0], "elements": "O O O O O O O O O Si O O Si Si O Si Si Si O O O O O O O Si O O O O O Si O O O O O O O O O O Si Si Si O Si O O O Si O O O Si Si O O Si Si Si O Si O Si Si O O Si O Si Si O Hf O O Hf Hf Hf O O Hf Hf O O O O Hf O O O O Hf Hf Hf Hf Hf O O O O Hf Hf O O O Hf O Hf O O O Hf Hf O O Hf O O Hf O Hf O O O Hf Hf O O O O O O Hf O O O O O O O O O O Sr Sr Sn O Sn O O O Sn Sn O O O O O O Sn O O Sn O O", "tags": "0110111011010100010100100010011100100001110011011111110100010000010011112111221212211112112211111122211222221222112122222212122111112212221211111111111111111111111111", "positions_angstrom": [[2.528, 2.356, 7.651], [2.309, 7.862, 11.124], [8.508, 9.822, 10.713], [9.384, 2.866, 5.378], [3.385, 5.509, 12.133], [7.194, 4.776, 11.34], [2.582, 0.522, 14.604], [5.701, 1.542, 8.036], [5.27, 1.552, 10.468], [1.416, 7.386, 9.784], [9.777, 0.232, 5.647], [1.293, 5.865, 10.468], [1.121, 2.605, 8.425], [1.058, 3.363, 15.894], [4.651, 5.591, 5.108], [5.046, 5.304, 8.262], [5.757, 1.38, 6.423], [9.732, 9.492, 9.709], [10.267, 6.33, 7.463], [9.188, 2.972, 11.598], [6.161, 8.542, 7.765], [0.676, 4.146, 8.268], [7.184, 9.451, 13.949], [8.3, 8.687, 6.096], [2.06, 7.514, 8.249], [2.782, 2.344, 6.032], [6.071, 4.283, 13.643], [6.246, 7.569, 5.322], [6.214, 5.723, 7.23], [6.789, 7.774, 10.234], [10.432, 8.021, 9.795], [2.067, 6.37, 11.831], [2.756, 3.814, 5.344], [6.211, 10.37, 5.949], [7.503, 2.777, 9.638], [10.495, 1.789, 7.583], [9.468, 9.701, 8.102], [2.093, 6.323, 5.939], [4.251, 1.66, 5.81], [4.695, 9.372, 9.579], [1.468, 2.222, 9.946], [5.61, 9.921, 11.932], [6.706, 8.83, 6.268], [8.045, 3.649, 5.964], [4.726, 0.018, 10.73], [8.258, 7.438, 15.451], [3.29, 5.213, 5.927], [8.515, 5.221, 13.593], [3.121, 0.283, 10.952], [4.761, 6.674, 9.093], [7.066, 5.332, 12.844], [5.305, 3.984, 9.168], [1.281, 1.26, 12.373], [1.184, 6.418, 13.255], [1.117, 7.121, 6.977], [8.325, 3.842, 10.604], [1.428, 1.684, 5.383], [7.371, 4.934, 5.136], [9.78, 4.975, 8.23], [1.655, 0.881, 10.819], [6.162, 5.963, 5.625], [6.855, 2.518, 5.988], [9.676, 9.382, 6.531], [8.59, 4.231, 7.404], [10.389, 1.69, 5.951], [5.61, 8.077, 9.203], [3.717, 4.89, 7.457], [0.492, 8.458, 6.286], [7.094, 8.648, 15.322], [9.15, 4.962, 9.708], [5.948, 2.49, 9.328], [2.112, 1.774, 13.668], [3.544, 9.158, 23.892], [5.305, 6.694, 19.776], [0.032, 5.578, 20.318], [4.978, 6.085, 17.914], [1.795, 2.758, 23.462], [1.795, 8.007, 23.459], [3.694, 4.449, 17.617], [7.047, 6.718, 23.828], [4.014, 3.054, 19.265], [3.544, 5.343, 22.361], [5.295, 8.006, 23.46], [7.784, 2.153, 16.105], [3.635, 5.304, 15.183], [1.834, 1.45, 18.484], [7.183, 2.64, 19.281], [0.048, 0.093, 22.361], [10.49, 2.49, 16.733], [0.353, 9.675, 17.368], [0.043, 3.908, 23.885], [5.294, 9.473, 22.072], [1.796, 2.745, 19.862], [5.22, 1.54, 19.724], [9.323, 0.948, 16.422], [4.002, 8.024, 17.216], [9.534, 8.149, 17.04], [6.975, 5.69, 20.202], [0.046, 6.719, 23.828], [3.546, 1.468, 23.834], [1.796, 4.222, 22.07], [9.6, 6.783, 13.886], [1.853, 10.094, 19.111], [8.797, 9.477, 22.068], [1.797, 1.496, 21.88], [8.798, 6.748, 21.874], [8.795, 2.756, 23.455], [0.046, 9.16, 23.886], [8.952, 1.573, 19.869], [7.042, 3.907, 23.881], [5.292, 1.494, 21.874], [7.046, 1.467, 23.825], [8.825, 6.167, 19.448], [1.708, 6.358, 19.404], [5.295, 6.745, 21.876], [0.334, 7.701, 15.458], [5.293, 2.757, 23.455], [8.794, 4.225, 22.067], [8.8, 1.497, 21.872], [0.044, 5.342, 22.36], [1.798, 6.744, 21.876], [7.045, 0.09, 22.359], [0.128, 0.114, 20.221], [3.545, 3.91, 23.888], [2.612, 8.169, 19.136], [7.044, 5.342, 22.36], [3.545, 0.092, 22.365], [5.354, 3.494, 16.899], [7.876, 9.603, 16.498], [3.555, 0.332, 20.197], [3.586, 5.748, 20.226], [5.627, 0.611, 18.003], [1.798, 9.471, 22.068], [8.796, 8.009, 23.456], [7.017, 0.206, 20.262], [3.545, 6.717, 23.832], [0.045, 1.468, 23.832], [5.292, 4.223, 22.065], [2.59, 6.376, 17.314], [7.046, 9.158, 23.885], [10.336, 2.905, 19.894], [3.535, 2.551, 13.458], [5.656, 8.405, 16.047], [10.479, 6.968, 18.291], [4.481, 1.309, 15.998], [9.217, 0.895, 12.476], [1.546, 9.646, 15.632], [2.895, 8.132, 15.321], [7.13, 8.563, 12.001], [8.162, 7.998, 18.657], [1.043, 2.75, 14.375], [8.377, 5.012, 17.908], [1.938, 6.351, 15.316], [6.984, 9.694, 18.468], [10.297, 0.01, 14.93], [5.368, 8.493, 18.871], [9.041, 7.989, 12.592], [3.001, 9.854, 17.186], [2.601, 3.189, 16.418], [8.7, 0.449, 18.272], [4.169, 4.418, 13.518], [0.609, 4.922, 15.723], [1.901, 4.422, 18.769], [7.229, 3.501, 17.448], [0.452, 10.442, 10.31], [6.482, 6.841, 12.945]]}, "structure_after_r2SCAN": {"cell_angstrom": [10.5, 10.5, 29.0], "elements": "O O O O O O O O O Si O O Si Si O Si Si Si O O O O O O O Si O O O O O Si O O O O O O O O O O Si Si Si O Si O O O Si O O O Si Si O O Si Si Si O Si O Si Si O O Si O Si Si O Hf O O Hf Hf Hf O O Hf Hf O O O O Hf O O O O Hf Hf Hf Hf Hf O O O O Hf Hf O O O Hf O Hf O O O Hf Hf O O Hf O O Hf O Hf O O O Hf Hf O O O O O O Hf O O O O O O O O O O Sr Sr Sn O Sn O O O Sn Sn O O O O O O Sn O O Sn O O", "tags": "0110111011010100010100100010011100100001110011011111110100010000010011112111221212211112112211111122211222221222112122222212122111112212221211111111111111111111111111", "positions_angstrom": [[2.528, 2.356, 7.651], [2.34, 8.082, 11.009], [8.475, 9.868, 10.672], [9.384, 2.866, 5.378], [3.591, 5.922, 12.099], [7.294, 4.854, 11.442], [2.741, 1.07, 14.581], [5.701, 1.542, 8.036], [5.286, 1.536, 10.471], [1.419, 7.467, 9.759], [9.777, 0.232, 5.647], [1.369, 5.99, 10.538], [1.121, 2.605, 8.425], [1.215, 3.874, 15.737], [4.651, 5.591, 5.108], [5.046, 5.304, 8.262], [5.757, 1.38, 6.423], [9.73, 9.537, 9.706], [10.267, 6.33, 7.463], [9.241, 3.032, 11.634], [6.161, 8.542, 7.765], [0.676, 4.146, 8.268], [7.435, 9.784, 13.771], [8.3, 8.687, 6.096], [2.06, 7.514, 8.249], [2.782, 2.344, 6.032], [6.198, 4.479, 13.768], [6.246, 7.569, 5.322], [6.214, 5.723, 7.23], [6.783, 7.781, 10.23], [10.43, 8.073, 9.798], [2.193, 6.641, 11.799], [2.756, 3.814, 5.344], [6.211, 10.37, 5.949], [7.496, 2.809, 9.715], [10.495, 1.789, 7.583], [9.468, 9.701, 8.102], [2.093, 6.323, 5.939], [4.251, 1.66, 5.81], [4.694, 9.382, 9.573], [1.467, 2.242, 9.938], [5.551, 9.892, 11.955], [6.706, 8.83, 6.268], [8.045, 3.649, 5.964], [4.71, 0.016, 10.728], [8.425, 7.873, 15.409], [3.29, 5.213, 5.927], [8.647, 5.436, 13.705], [3.112, 0.306, 10.957], [4.757, 6.674, 9.099], [7.219, 5.482, 12.917], [5.317, 3.985, 9.171], [1.376, 1.484, 12.374], [1.344, 6.76, 13.228], [1.117, 7.121, 6.977], [8.356, 3.88, 10.643], [1.428, 1.684, 5.383], [7.371, 4.934, 5.136], [9.78, 4.975, 8.23], [1.665, 0.943, 10.847], [6.162, 5.963, 5.625], [6.855, 2.518, 5.988], [9.676, 9.382, 6.531], [8.59, 4.231, 7.404], [10.389, 1.69, 5.951], [5.601, 8.079, 9.194], [3.717, 4.89, 7.457], [0.492, 8.458, 6.286], [7.295, 9.095, 15.2], [9.162, 4.984, 9.715], [5.958, 2.489, 9.332], [2.213, 2.224, 13.548], [3.739, 9.778, 23.742], [5.483, 7.262, 19.624], [0.223, 6.171, 20.171], [5.137, 6.639, 17.772], [1.99, 3.377, 23.312], [1.991, 8.626, 23.309], [3.862, 4.987, 17.435], [7.242, 7.337, 23.678], [4.207, 3.621, 19.123], [3.739, 5.962, 22.211], [5.49, 8.625, 23.31], [7.93, 2.68, 15.96], [3.821, 5.818, 15.123], [2.031, 2.024, 18.347], [7.384, 3.214, 19.124], [0.244, 0.713, 22.211], [10.651, 3.016, 16.603], [0.559, 10.229, 17.258], [0.238, 4.528, 23.735], [5.489, 10.093, 21.922], [2.003, 3.312, 19.729], [5.419, 2.118, 19.56], [9.483, 1.494, 16.255], [4.195, 8.565, 17.066], [9.735, 8.712, 16.902], [7.166, 6.293, 20.061], [0.241, 7.338, 23.678], [3.742, 2.088, 23.684], [1.991, 4.842, 21.92], [9.744, 7.012, 13.912], [2.063, 10.667, 18.96], [8.993, 10.096, 21.918], [1.992, 2.115, 21.73], [8.994, 7.367, 21.724], [8.99, 3.375, 23.305], [0.241, 9.78, 23.736], [9.172, 2.156, 19.712], [7.238, 4.526, 23.731], [5.487, 2.114, 21.724], [7.242, 2.086, 23.675], [9.016, 6.73, 19.287], [1.894, 6.919, 19.245], [5.49, 7.364, 21.726], [0.505, 8.193, 15.343], [5.489, 3.376, 23.305], [8.99, 4.845, 21.917], [8.996, 2.117, 21.722], [0.24, 5.961, 22.21], [1.993, 7.364, 21.726], [7.241, 0.71, 22.209], [0.32, 0.713, 20.073], [3.74, 4.529, 23.737], [2.808, 8.731, 19.019], [7.239, 5.962, 22.21], [3.74, 0.711, 22.215], [5.531, 4.023, 16.768], [8.045, 10.122, 16.338], [3.756, 0.921, 20.053], [3.772, 6.326, 20.096], [5.821, 1.174, 17.845], [1.993, 10.09, 21.918], [8.992, 8.628, 23.306], [7.214, 0.781, 20.111], [3.74, 7.337, 23.682], [0.241, 2.087, 23.681], [5.488, 4.843, 21.915], [2.754, 6.938, 17.186], [7.241, 9.778, 23.735], [10.539, 3.496, 19.753], [3.617, 3.016, 13.273], [5.84, 8.911, 15.895], [10.654, 7.512, 18.134], [4.778, 1.838, 15.746], [9.283, 0.913, 12.432], [1.728, 10.159, 15.525], [3.068, 8.659, 15.186], [7.178, 8.662, 11.93], [8.374, 8.591, 18.545], [1.167, 3.246, 14.226], [8.543, 5.576, 17.749], [2.116, 6.874, 15.204], [7.182, 10.265, 18.322], [10.448, 0.453, 14.822], [5.574, 9.057, 18.71], [9.107, 8.073, 12.546], [3.199, 10.39, 17.063], [2.759, 3.718, 16.256], [8.89, 1.018, 18.111], [4.34, 4.847, 13.493], [0.766, 5.438, 15.585], [2.106, 4.983, 18.626], [7.412, 4.056, 17.285], [0.414, 10.494, 10.43], [6.574, 6.974, 12.975]]}, "run_times": ["melt and quench of 2 cells with the learned potential PET-MAD, 64 runs (166 atoms): 2,169 to 5,450 s each on 4 vCPUs (AMD EPYC, Intel Xeon).", "r²SCAN relaxation, 127 runs (166 atoms): 110 to 1,096 s each on 16 vCPUs (AMD EPYC, Intel Xeon).", "HSE06 single point, 4 runs (166 atoms): 696 to 1,161 s each on 16 vCPUs (Intel Xeon)."]}